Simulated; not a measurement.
{"film": "amorphous InGaZnO₄", "defect": "none", "method": "Plane-wave PAW DFT in VASP 6.6.1, with the potentials In_d, Ga_d_GW, Zn, O and H, at 450 eV, in a periodic amorphous cell of about 72 metal atoms, made self-consistent at the one k-point (¼, ¼, ¼). Each run begins with a rough one in PBEsol, which in a charged cell gives a BRMIX warning, as it starts from neutral atoms. Every run is a single point at a structure that r²SCAN relaxed in our DFT code, in a cell that a learned potential had quenched. r²SCAN and LAK are meta-GGAs, and HSE06 is a screened hybrid. A shift is a core electron's binding energy, as XPS sees it, less its element's mean in the perfect cell. An initial-state shift has no hole, and is that of the depth of r²SCAN's 1s level, for the metals too. A shift with the hole comes from the cost in total energy of taking an electron from one atom's O 1s, In 3d, Ga 2p or Zn 2p shell and out of the cell, while the valence electrons relax, without spin, and the atoms and the other core electrons are held. That cost less the 1s level's depth is set against its mean over eight O, or two atoms of that metal, drawn at random from the perfect cell, and the difference is added to the initial-state shift. So a cell's drawn atoms of one element have the same mean shift in every method, and the methods' agreement on the metals is partly by construction. The crystals were relaxed in r²SCAN in VASP, and then run likewise. In, Ga and Zn count as bonded to O within 2.65, 2.35 and 2.5 Å, and to H within 2.45, 2.2 and 2.25, and H to O within 1.3.", "film's_making": "The film is modelled by 8 cubic, periodic and stoichiometric cells of 168 atoms, with no surface and no hydrogen of their own. A learned potential cooled each from a melt, at 10 K/ps from 1,900 to 700 K, at no pressure. r²SCAN relaxed the cells to zero pressure, though a cube keeps a shear stress of about 1 GPa, and aged them: it put a vacancy (neutral, and +2) or a proton at each O, or a hydride beside each metal atom, relaxed, undid that and relaxed again, and kept any form that was over 0.04 eV lower with no O–O or metal–metal bond. A wider search can still find lower ones. A sputtered or ALD film isn't made so, and its structure may differ.", "known_errors": "An initial-state shift can have the wrong sign beside a defect: in our first 450 or so defects, r²SCAN's hole added 0.4 to 1.0 eV at a hydroxyl, and took 0.3 to 1.0 eV from a metal with trapped electrons, 0.2 ± 0.1 from a hydride's metal and 0.1 ± 0.2 from an O beside a vacancy. Beside a charged defect that was alone, with no free carriers, the shifts would be roughly 0.2 eV higher for each positive charge and lower for each negative one, which can be 100% of them, and that isn't added. The few drawn atoms leave the zero of the shifts with a hole unsure by about 0.04 eV, or 8% of a shift of 0.5 eV. In five defects' cells, a cutoff of 600 eV or four k-points moved r²SCAN's shifts by at most 0.01 eV, or 2% of their mean size. Between gases, such shifts were within about 5% of those of PySCF with all electrons, though each metal had only two or three gases. No larger cell was tried, and no second code has repeated a film.", "lab_check": "Against hydroxyls' measured O 1s shifts in eight crystalline hydroxides and oxyhydroxides, r²SCAN's were 14% (0.16 eV) off on average, mostly too small, which passes our bar of 25%. LAK's and HSE06's were 12% off. In amorphous InGaZnO₄, ZnGa₂O₄ and ZnAl₂O₄, seven separations of O 1s from a metal's line, less the same in that metal's own oxide, were 92% (0.23 eV) off in r²SCAN, which misses that bar, though the sources themselves scatter by 0.1 to 0.3 eV. The shifts of metal–metal bonds in GaSe and InSe had the right sign and were 33% too small, but are too few for a test. No shift at a vacancy or a hydride was checked.", "series": "XPS shifts: perfect cells of amorphous InGaZnO₄", "cell": {"name": "cell 4", "atoms": "In24 Ga24 Zn24 O96", "side_Å": 12.96, "film's_density_g/cm³": 5.84}, "atoms": [{"line": "In 3d of atom 9", "neighbours": "O at 2.05, 2.08, 2.14, 2.14 and 2.21 Å; nearest metal Ga at 2.93 Å", "initial-state_shift_in_r²SCAN_eV": -0.41, "shift_with_the_hole_eV": {"r²SCAN": -0.37, "LAK": -0.39, "HSE06": -0.38}}, {"line": "In 3d of atom 14", "neighbours": "O at 2.01, 2.03, 2.17, 2.18 and 2.48 Å; nearest metal Ga at 3.03 Å", "initial-state_shift_in_r²SCAN_eV": -0.07, "shift_with_the_hole_eV": {"r²SCAN": -0.1, "LAK": -0.09, "HSE06": -0.1}}, {"line": "Ga 2p of atom 35", "neighbours": "O at 1.82, 1.83, 1.87 and 1.89 Å; nearest metal Ga at 2.97 Å", "initial-state_shift_in_r²SCAN_eV": -0.1, "shift_with_the_hole_eV": {"r²SCAN": -0.08, "LAK": -0.09, "HSE06": -0.09}}, {"line": "Ga 2p of atom 41", "neighbours": "O at 1.90, 1.90, 1.96, 2.00 and 2.01 Å; nearest metal In at 3.12 Å", "initial-state_shift_in_r²SCAN_eV": -0.09, "shift_with_the_hole_eV": {"r²SCAN": -0.1, "LAK": -0.09, "HSE06": -0.09}}, {"line": "Zn 2p of atom 49", "neighbours": "O at 1.85, 1.93, 2.02 and 2.07 Å; nearest metal Ga at 2.93 Å", "initial-state_shift_in_r²SCAN_eV": -0.06, "shift_with_the_hole_eV": {"r²SCAN": -0.1, "LAK": -0.16, "HSE06": -0.09}}, {"line": "Zn 2p of atom 56", "neighbours": "O at 1.97, 1.98, 2.05, 2.25 and 2.29 Å; nearest metal Ga at 2.92 Å", "initial-state_shift_in_r²SCAN_eV": 0.12, "shift_with_the_hole_eV": {"r²SCAN": 0.16, "LAK": 0.22, "HSE06": 0.15}}, {"line": "O 1s of atom 92", "neighbours_(and_how_many_O_each_metal_has)": "Zn at 1.91 Å (4 O), In at 2.09 Å (5 O), In at 2.18 Å (6 O), In at 2.27 Å (6 O)", "initial-state_shift_in_r²SCAN_eV": 0.27, "shift_with_the_hole_eV": {"r²SCAN": 0.19, "LAK": 0.17, "HSE06": 0.2}}, {"line": "O 1s of atom 113", "neighbours_(and_how_many_O_each_metal_has)": "Ga at 1.86 Å (4 O), Ga at 1.90 Å (4 O), Ga at 2.00 Å (5 O)", "initial-state_shift_in_r²SCAN_eV": 0.45, "shift_with_the_hole_eV": {"r²SCAN": 0.59, "LAK": 0.61, "HSE06": 0.6}}, {"line": "O 1s of atom 126", "neighbours_(and_how_many_O_each_metal_has)": "In at 2.08 Å (5 O), In at 2.11 Å (5 O), In at 2.14 Å (6 O)", "initial-state_shift_in_r²SCAN_eV": -0.42, "shift_with_the_hole_eV": {"r²SCAN": -0.6, "LAK": -0.6, "HSE06": -0.61}}, {"line": "O 1s of atom 131", "neighbours_(and_how_many_O_each_metal_has)": "Ga at 1.91 Å (5 O), In at 2.16 Å (5 O), In at 2.17 Å (5 O), In at 2.22 Å (6 O)", "initial-state_shift_in_r²SCAN_eV": 0.25, "shift_with_the_hole_eV": {"r²SCAN": 0.14, "LAK": 0.15, "HSE06": 0.16}}, {"line": "O 1s of atom 133", "neighbours_(and_how_many_O_each_metal_has)": "Ga at 1.82 Å (4 O), Zn at 1.93 Å (4 O), In at 2.11 Å (5 O)", "initial-state_shift_in_r²SCAN_eV": -0.17, "shift_with_the_hole_eV": {"r²SCAN": -0.07, "LAK": -0.07, "HSE06": -0.09}}, {"line": "O 1s of atom 153", "neighbours_(and_how_many_O_each_metal_has)": "Ga at 1.89 Å (5 O), Zn at 2.11 Å (4 O), In at 2.18 Å (6 O), In at 2.20 Å (6 O)", "initial-state_shift_in_r²SCAN_eV": -0.32, "shift_with_the_hole_eV": {"r²SCAN": -0.39, "LAK": -0.4, "HSE06": -0.39}}, {"line": "O 1s of atom 155", "neighbours_(and_how_many_O_each_metal_has)": "Ga at 1.87 Å (4 O), Ga at 1.96 Å (5 O), Ga at 2.02 Å (6 O), In at 2.21 Å (6 O)", "initial-state_shift_in_r²SCAN_eV": -0.26, "shift_with_the_hole_eV": {"r²SCAN": -0.12, "LAK": -0.14, "HSE06": -0.13}}, {"line": "O 1s of atom 163", "neighbours_(and_how_many_O_each_metal_has)": "Ga at 1.83 Å (4 O), Zn at 1.90 Å (4 O), In at 2.17 Å (5 O)", "initial-state_shift_in_r²SCAN_eV": 0.16, "shift_with_the_hole_eV": {"r²SCAN": 0.22, "LAK": 0.23, "HSE06": 0.21}}], "initial-state_shifts_of_all_its_atoms_in_r²SCAN_eV": {"In": {"atoms": 24, "standard_deviation": 0.27, "least": -0.41, "most": 0.73, "mean_by_neighbours,_where_three_or_more_have_them": {"the 12 with 5 O": 0.04, "the 10 with 6 O": -0.09}}, "Ga": {"atoms": 24, "standard_deviation": 0.17, "least": -0.45, "most": 0.33, "mean_by_neighbours,_where_three_or_more_have_them": {"the 17 with 4 O": 0.01, "the 5 with 5 O": 0.11}}, "Zn": {"atoms": 24, "standard_deviation": 0.28, "least": -0.42, "most": 0.8, "mean_by_neighbours,_where_three_or_more_have_them": {"the 21 with 4 O": -0.02}}, "O": {"atoms": 96, "standard_deviation": 0.39, "least": -0.88, "most": 1.13, "mean_by_neighbours,_where_three_or_more_have_them": {"the 8 with Ga2Zn": 0.09, "the 3 with Ga2Zn2": 0.64, "the 5 with GaZn2": 0.11, "the 3 with GaZn3": 0.18, "the 10 with In2Ga": -0.3, "the 7 with In2GaZn": 0.08, "the 3 with In2Zn": -0.48, "the 6 with In2Zn2": 0.25, "the 6 with In3": -0.56, "the 5 with In3Ga": -0.02, "the 6 with InGa2": -0.03, "the 6 with InGa2Zn": 0.09, "the 13 with InGaZn": -0.11, "the 6 with InGaZn2": 0.58}}}, "mean_binding_energy_of_O_1s_less_a_metal_line's,_less_the_same_in_its_crystalline_oxide_eV": {"In 3d, against In₂O₃": {"r²SCAN": 0.22, "LAK": 0.26, "HSE06": 0.2}, "Ga 2p, against β-Ga₂O₃": {"r²SCAN": -0.25, "LAK": -0.24, "HSE06": -0.23}, "Zn 2p, against ZnO": {"r²SCAN": -0.45, "LAK": -0.44, "HSE06": -0.41}}, "mean_seconds_for_one_hole_on_16_vCPUs,_with_the_last_two_starting_from_r²SCAN's_orbitals": {"the start in PBEsol": 283, "r²SCAN": 469, "LAK": 542, "HSE06": 2660}, "run_times": ["r²SCAN ground state, with core levels and field gradients, in VASP (168 atoms): 1,881 s on 16 vCPUs (Intel Xeon).", "single points with a core hole in r²SCAN, then LAK, then HSE06, in VASP, 14 runs (168 atoms): 2,460 to 4,806 s each on 16 vCPUs (AMD EPYC, Intel Xeon).", "LAK ground state, with core levels and field gradients, in VASP (168 atoms): 911 s on 16 vCPUs (AMD EPYC).", "HSE06 ground state, with core levels and field gradients, in VASP (168 atoms): 3,880 s on 16 vCPUs (AMD EPYC)."]}